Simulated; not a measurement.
{"formula": "SrMgIn", "space_group": "P4/nmm", "property": "electric field gradients and quadrupole couplings", "method": {"name": "r²SCAN", "program": "dft", "known_error": "In our tests on 74 crystals, 83 quadrupole couplings of various elements lay typically 10% from the measured ones, and within 25% four times in five, though small ones can be far off."}, "notes": ["The gradients are for atoms at rest. Vzz is the tensor's principal value of largest size. A coupling is the size of eQVzz/h, for the isotope's tabulated quadrupole moment Q (Stone, IAEA, INDC(NDS)-0833, 2021).", "Spin–orbit coupling is left out, which can move the gradients at and beside In. In our tests it moved some heavy elements' by next to nothing, and Bi's in Bi₂Se₃ by over half."], "caution": "Some of these results are doubtful; see the notes after them.", "values": {"sites": {"Sr": {"Vzz_1e21_V_per_m2": 1.63, "asymmetry": 0.0, "isotope": "87Sr", "quadrupole_coupling_size_MHz": 12.0, "highest_NQR_line_MHz": 2.0}, "Mg": {"Vzz_1e21_V_per_m2": 0.06, "asymmetry": 0.0, "isotope": "25Mg", "quadrupole_coupling_size_MHz": 0.294, "highest_NQR_line_MHz": 0.088}, "In": {"Vzz_1e21_V_per_m2": 1.22, "asymmetry": 0.0, "Vzz_axis": "along c", "isotope": "115In", "quadrupole_coupling_size_MHz": 22.7, "highest_NQR_line_MHz": 3.79}}}, "structure": {"origin_choice": 2, "cell": {"a": 4.823, "c": 8.046}, "sites": [["Sr", "2c", 0.25, 0.25, 0.3355], ["Mg", "2a", 0.75, 0.25, 0], ["In", "2c", 0.25, 0.25, 0.7782]], "relaxed_in": "r²SCAN", "starting_structure": "a calculated one from the Alexandria database"}, "ground_state": {"method": "r²SCAN", "program": "dft", "energy_above_hull_meV_per_atom": 0, "magnetic_order": "none"}, "notes_on_the_results": {"notes": ["At In, a coarser mesh of k-points changes the gradient by 22%.", "By Löwdin's projections, In's p orbital along the axis of Vzz holds 1.05 electrons, and the two across it 1.02 each on average. These counts move charge from anions to cations, so they compare only between sites with like neighbours, and to about 0.03 electron. In our tests an imbalance of under 0.2 electron followed the gradient poorly.", "At Sr and Mg, a coarser mesh of k-points may change the gradient by up to a quarter, or by 0.04 × 10²¹ V/m² where it is small.", "The remaining notes are on the crystal's structure and ground state.", "Learned potentials relaxed some other structures of this formula and put them higher, and DFT didn't calculate them, so one may still be lower."]}, "run_times": {"this_property": ["r²SCAN single point with electric field gradients (6 atoms, 2,016 k-points): 9 s on 16 vCPUs (AMD EPYC).", "r²SCAN single point with electric field gradients (6 atoms, 968 k-points): 15 s on 4 vCPUs (AMD EPYC).", "r²SCAN single point (6 atoms, 486 k-points): 14 s on 4 vCPUs (AMD EPYC).", "Together these used 4.3 vCPU-minutes."]}}